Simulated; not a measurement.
{"formula": "YRhSb2", "space_group": "P4/nmm", "property": "plasma frequency and Fermi velocity", "method": {"name": "r²SCAN", "program": "The DFT code and BoltzTraP2 26.3.1", "known_error": "In our tests on 28 metals, its plasma frequencies missed the measured ones by 13% in the median and were mostly too high, most of all in the magnets Fe and FeSn, at 1.7 and 2.6 times the measured."}, "notes": ["BoltzTraP2 interpolated the bands from 720 irreducible k-points. The sums over the Fermi surface are at 300 K, without spin–orbit coupling. The plasma frequency is Drude's, unscreened. All electrons are taken to have one mean free path λ, which isn't calculated. Correlations that make electrons heavier are left out.", "These are the figures of the magnetic order that is given, and can change much with that order.", "The remaining notes are on the crystal's structure and ground state.", "The magnetic orders were compared without spin–orbit coupling, which is strong on Rh, and can change which is lowest."], "caution": "The crystal's structure or ground state is in some doubt; see the notes after the results.", "structure": {"origin_choice": 2, "cell": {"a": 4.372, "c": 9.634}, "sites": [["Y", "2c", 0.25, 0.25, 0.2482], ["Rh", "2a", 0.75, 0.25, 0], ["Sb", "2b", 0.75, 0.25, 0.5], ["Sb", "2c", 0.25, 0.25, 0.8466]], "relaxed_in": "r²SCAN", "starting_structure": "a calculated one from the Alexandria database"}, "values": {"plasma_frequency_eV": 4.27, "rms_fermi_velocity_1e5_m_per_s": 5.66, "resistivity_times_mean_free_path_1e-16_ohm_m2": 16.8, "lowest_plasma_frequency_eV": 2.95, "highest_plasma_frequency_eV": 4.8, "resistivity_times_mean_free_path_along_best_axis_1e-16_ohm_m2": 13.6, "resistivity_times_mean_free_path_along_worst_axis_1e-16_ohm_m2": 31.5, "spin_polarisation_of_current_percent": 20}, "ground_state": {"method": "r²SCAN", "program": "dft", "energy_above_hull_meV_per_atom": 100, "magnetic_order": "ferromagnetic", "kind_of_order_is_decided_in_this_method": false}, "notes_on_the_results": {"notes": ["The plasma frequency is 4.80 eV in the ab plane and 2.95 along c, with a root mean square of 4.27.", "The resistivity times λ is 13.6 × 10⁻¹⁶ Ω m² in the ab plane and 31.5 along c, with a harmonic mean of 16.8.", "The mean plasma frequency is 3.31 eV for the majority spin and 2.69 eV for the minority spin, which add in squares. In these sums the two spins have 0.28 and 0.22 states per eV and atom, with root-mean-square velocities of 5.88 and 5.36 × 10⁵ m/s. With one relaxation time, the current's spin polarisation is 20%, in favour of the majority spin.", "The remaining notes are on the crystal's structure and ground state.", "The magnetic order is undecided, since the lowest states are too close to rank with confidence. DFT often gives a metal weak moments that the real one lacks, so this one's may not be real."]}, "run_times": {"this_property": ["r²SCAN single point with band energies, 7 runs (8 atoms, 486 k-points, spin-polarised): from 13 s (bands at 50 k-points) to 50 s (bands at 320 k-points) on 16 vCPUs (AMD EPYC), summing to 3.5 min.", "BoltzTraP2, band interpolation and Boltzmann transport, 4 runs (8 atoms, 12 bands): from 7 s (50 irreducible k-points) to 14 s (720 irreducible k-points) on 4 vCPUs, summing to 38 s.", "Together these used 59 vCPU-minutes."]}}